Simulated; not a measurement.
{"formula": "Rh3IrZn", "space_group": "C2/m", "property": "magnetic ground state among collinear orders", "method": {"name": "r²SCAN", "program": "dft", "known_error": "On metals with no moment on V to Ni or in an f shell in our tests, it told rightly whether a magnet has a net moment or is an antiferromagnet in 4 of 7, gave moments to 7 of 18 that have no magnetic order, and made weak magnets' moments several times too large. Its competing phases and elements may have used any of our builds. Put on one zero, their energies agreed within 0.13 meV per atom in nine of ten, but about one magnetic run in fifty ended in another state."}, "notes": ["The moments are spins alone, and a site's is that within a sphere whose radius is about 0.4 of its atom's shortest bond.", "A label such as Rh2 counts that element's sites, in the structure's order.", "The values with spin–orbit coupling rest on a further run, with no atom moved and the spins started along c. All the others leave it out."], "caution": "Some of these results are doubtful; see the notes after them.", "structure": {"cell": {"a": 16.369, "b": 2.716, "c": 6.417, "beta": 104.74}, "sites": [["Rh", "4i", 0.0153, 0, 0.2162], ["Rh", "4i", 0.1837, 0, 0.3855], ["Rh", "4i", 0.2147, 0, 0.8182], ["Ir", "4i", 0.4164, 0, 0.4237], ["Zn", "4i", 0.3834, 0, 0.9789]], "relaxed_in": "r²SCAN", "starting_structure": "a calculated one from the Alexandria database"}, "values": {"magnetic_order": "ferromagnetic", "kind_of_order_is_decided_in_this_method": false, "net_moment_μB_per_formula_unit": 0.12, "magnetisation_T": 0.02, "site_moments_μB": {"Rh2": 0.1}, "spin_polarisation_at_fermi_level_percent": -4, "with_spin_orbit": {"net_spin_moment_μB_per_formula_unit": 0.11}, "without_it_on_the_same_k_points": {"net_spin_moment_μB_per_formula_unit": 0.16}, "list_of_orders": [{"order": "parallel spins", "energy_meV_per_magnetic_atom": 0}, {"order": "no moments", "energy_meV_per_magnetic_atom": 0.6}]}, "ground_state": {"method": "r²SCAN", "program": "dft", "energy_above_hull_meV_per_atom": 80}, "notes_on_the_results": {"notes": ["By their coarse meshes of k-points, the list's energies can be several meV off.", "The polarisation is averaged over about 0.1 eV, and is negative since it favours the minority spin.", "The magnetic order is undecided, since the lowest states are too close to rank with confidence. The values are for one of them. DFT often gives a metal weak moments that the real one lacks, so this one's may not be real.", "This is the lowest state found from eight collinear starts. The list's distances and energies, per magnetic atom, are from rougher runs with fewer k-points, on the structure relaxed from parallel spins. With the full k-points, and relaxed only where that promised a gain, the best other state lies 0.4 meV per magnetic atom higher. The atoms that count as magnetic here are 1/3 of the Rh."]}}